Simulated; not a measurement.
{"formula": "Mn2ZnN", "space_group": "R3m", "property": "orbital make-up of the electronic states", "method": {"name": "r²SCAN, with Löwdin's projections of the states", "program": "our DFT code", "known_error": "In our tests on 61 crystals, our DFT code and VASP agreed within 0.05 eV on a centre and 1 point on a share nine times in ten, but another choice of orbitals often changes a share by 10 to 60% of itself, and typically moves a centre by 0.1 eV, or by 0.3 for an early metal's d and 0.7 for a metal's p."}, "notes": ["Our DFT code projects the states on free atoms' orbitals, made orthogonal by Löwdin's method, and our own script averages over energy, so counts and shares are approximate.", "A shell's centre is the mean energy of the middle 80% of its filled states, over all its element's atoms, and its marks are the means around their 10% and 90% points. Its count includes its share of the bonds, so a formally empty shell has one too.", "What a shell has below the lowest energy that is counted, as in the 2s bands of N, O and F, is left out, so its count can be short.", "In our tests against measurement (in arXiv:1505.05245 and arXiv:2007.11150), r²SCAN put the d states of Zn and Cd 1.6 to 3.2 eV too high.", "Energies are from the Fermi level, and states are counted down to −12 eV, or −17 for Zn 3d. A shell may have gaps between its marks, so its centre is a mean and needn't be a level. Weight in a distant band can pull a mark far out, and the centre too.", "Densities of states are of both spins, and are converged to about 5%, except beside narrow peaks and in dips. Those at the Fermi level are averaged over about 0.1 eV, so beside a steep edge they take in its tail.", "The rest of the states lies in shells that aren't named, such as most elements' outer s, or in no orbital, as between the atoms. Most metals' empty p shells aren't projected on, so their neighbours' counts and shares take in part of that weight.", "The remaining notes are on the crystal's structure and ground state.", "r²SCAN can give a metal moments that are too large, or that the real one lacks, and can choose the wrong order.", "r²SCAN's large moments on Mn made several metals' volumes over 5% too large in our tests."], "caution": "The crystal's structure or ground state is in some doubt; see the notes after the results.", "structure": {"cell": {"a": 2.894, "c": 19.89}, "sites": [["Mn", "3a", 0, 0, 0], ["Mn", "3a", 0, 0, 0.2165], ["Zn", "3a", 0, 0, 0.4406], ["N", "3a", 0, 0, 0.6089]], "relaxed_in": "r²SCAN", "starting_structure": "a calculated one from the Alexandria database"}, "values": {"filled_shells": {"Mn 3d": {"electrons_per_atom": 5.5, "centre_eV": -3.27, "lower_mark_eV": -6.2, "upper_mark_eV": -1.2}, "Zn 3d": {"electrons_per_atom": 10.0, "centre_eV": -7.51, "lower_mark_eV": -7.9, "upper_mark_eV": -7.1}, "N 2p": {"electrons_per_atom": 4.4, "centre_eV": -5.57, "lower_mark_eV": -7.6, "upper_mark_eV": -1.8}}, "states_at_the_fermi_level_per_eV_per_atom": 0.3, "mean_states_per_eV_per_atom_in_ranges_from_the_fermi_level": {"−1.5 to 0 eV": 0.39, "−0.3 to 0 eV": 0.35, "0 to 0.3 eV": 0.31, "0 to 1.5 eV": 0.47}, "shares_at_the_fermi_level_percent": {"Mn 3d": 63, "N 2p": 9, "Zn 3d": 1, "the rest": 28}, "states_at_the_fermi_level_per_eV_per_atom_of_its_element": {"Mn 3d": 0.38, "Zn 3d": 0.008, "N 2p": 0.1}}, "ground_state": {"method": "r²SCAN", "program": "our DFT code", "energy_above_hull_meV_per_atom": 49, "magnetic_order": "antiferromagnetic"}, "notes_on_the_results": {"notes": ["Within 1.5 eV of the Fermi level the density of states, per eV and atom and averaged over about 0.1 eV, is highest (0.84) at the upper end of that range. Within 1.5 eV of the Fermi level it is lowest (0.29) at −0.70 eV.", "The remaining notes are on the crystal's structure and ground state.", "Another structure of this formula, one from OQMD in space group Cmcm, lies 33 meV per atom below the crystal.", "In its magnetic order, a distortion strains the crystal by up to 1.3% and shifts atoms by up to 0.02 Å, which is averaged out in the structure that is given."]}, "run_times": {"this_property": ["Our DFT code, r²SCAN single point with density of states (16 atoms, 7×7×7 k-mesh, 2,366-point k-mesh for the density of states, spin-polarised): 7.7 min on 16 vCPUs (Intel Xeon)."]}}